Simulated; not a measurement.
{"formula": "RbGaCl4", "space_group": "Pnma", "property": "Seebeck coefficient against doping and temperature", "of": {"carriers": "holes"}, "method": {"name": "Boltzmann equation at a constant relaxation time, on HSE06's bands with spin–orbit coupling, as our own script fitted them to its levels and r²SCAN's", "program": "The DFT code and BoltzTraP2 26.3.1", "known_error": "In our only tests with gaps over 1 eV in r²SCAN, on three oxides and TiCoSb, whose gaps reach 2.2 eV, it fell short of all 14 measured coefficients, typically by a third. Our checks add no k-points between the lines that a note describes, so a value can occasionally be off by several times what they show, above all where many bands cross near an edge, as in a supercell."}, "notes": ["Each mass is that of one parabolic band with as many holes and the same conductivity or Seebeck coefficient.", "The values without an axis are for grains of all orientations side by side.", "While one sign of carrier conducts, the coefficient depends on how the relaxation time changes with energy, and not on its length. The second set of values has scattering in proportion to the density of states, which in doped crystals missed measurements by more, nearly always falling short, and sometimes had the wrong sign.", "Doping only moves the Fermi level in the static crystal's bands, which is crude at 10²¹ per cm³. Phonon drag and polarons are left out, and whether the crystal can be so doped or so heated isn't calculated.", "The remaining notes are on the crystal's structure and ground state.", "The gap of a halide in r²SCAN+rVV10 is typically 25 to 35% too narrow, by our tests."], "caution": "Some of these results are doubtful; see the notes after them.", "values": {"net_doping_per_cm3": [1e+18, 1e+19, 1e+20, 1e+21], "seebeck_coefficient_microvolt_per_K": {"300 K": [730, 532, 335, 144], "600 K": [800, 601, 403, 207], "900 K": [842, 644, 446, 248]}, "seebeck_coefficient_with_scattering_by_density_of_states_microvolt_per_K": {"300 K": [686, 488, 292, 105], "600 K": [760, 562, 363, 167], "900 K": [808, 609, 411, 214]}, "seebeck_coefficient_by_axis_microvolt_per_K": {"a": {"300 K": [733, 535, 342, 192], "600 K": [847, 649, 451, 258], "900 K": [null, null, null, null]}, "b": {"300 K": [728, 530, 332, 137], "600 K": [790, 592, 393, 196], "900 K": [830, 632, 433, 236]}, "c": {"300 K": [762, 563, 368, 194], "600 K": [848, 650, 452, 256], "900 K": [890, 692, 494, 296]}}, "conductivity_over_relaxation_time_1e18_per_ohm_m_s": {"300 K": [0.0052, 0.052, 0.51, 4.4], "600 K": [0.0031, 0.031, 0.31, 2.8], "900 K": [0.0021, 0.021, 0.21, 1.9]}, "conductivity_over_relaxation_time_by_axis_1e18_per_ohm_m_s": {"a": {"300 K": [0.00094, 0.0094, 0.091, 0.76], "600 K": [0.00073, 0.0073, 0.072, 0.7], "900 K": [null, null, null, null]}, "b": {"300 K": [0.014, 0.14, 1.4, 12], "600 K": [0.0078, 0.078, 0.77, 6.9], "900 K": [0.005, 0.05, 0.49, 4.5]}, "c": {"300 K": [0.00095, 0.0095, 0.094, 0.9], "600 K": [0.0008, 0.008, 0.08, 0.78], "900 K": [0.00068, 0.0068, 0.067, 0.66]}}, "fermi_level_below_the_valence_band_top_eV": {"300 K": [-0.16, -0.1, -0.04, 0.03], "600 K": [-0.39, -0.27, -0.15, -0.02], "900 K": [-0.63, -0.45, -0.28, -0.09]}, "conductivity_mass_in_electron_masses": {"300 K": [5.4, 5.4, 5.5, 6.3], "600 K": [9.1, 9.1, 9.2, 10], "900 K": [13, 14, 14, 15]}, "seebeck_mass_in_electron_masses": {"300 K": [6.3, 6.3, 6.2, 5.7], "600 K": [5.4, 5.3, 5.3, 5.1], "900 K": [5.0, 5.0, 4.9, 4.8]}, "highest_power_factor_over_relaxation_time_1e10_W_per_m_K2_s": {"300 K": 9.7, "600 K": 12, "900 K": 12}, "doping_at_that_power_factor_per_cm3": {"300 K": 6e+20, "600 K": 1e+21, "900 K": 1e+21}, "seebeck_coefficient_at_that_power_factor_microvolt_per_K": {"300 K": 180, "600 K": 207, "900 K": 248}, "gap_of_these_bands_eV": 6.05}, "structure": {"cell": {"a": 10.961, "b": 6.985, "c": 9.237}, "sites": [["Rb", "4c", 0.1835, 0.25, 0.181], ["Ga", "4c", 0.0696, 0.25, 0.6892], ["Cl", "4c", 0.2321, 0.25, 0.5541], ["Cl", "4c", 0.4012, 0.25, 0.9349], ["Cl", "8d", 0.077, -0.0008, 0.8298]], "relaxed_in": "r²SCAN+rVV10", "starting_structure": "a measured one from the Crystallography Open Database"}, "ground_state": {"method": "r²SCAN+rVV10", "program": "dft", "energy_above_hull_meV_per_atom": 0, "magnetic_order": "none"}, "notes_on_the_results": {"notes": ["The holes are so heavy that they may hop rather than move in bands, which the calculation assumes.", "The bands are r²SCAN's, corrected by a fit to HSE06's own levels at 35 k-points. Near the edges the fit misses a point that is left out of it by about 4 meV, on average.", "The bands have a gap of 6.05 eV, against a gap of 5.20 eV in r²SCAN with spin–orbit coupling.", "Within 0.3 eV of their top, the valence bands have maxima at Γ (one valley), at the zone-boundary point k = (0.5, 0, 0.5) (one valley, 0.02 eV lower), at Γ (one valley, 0.06 eV lower), at Γ (one valley, 0.07 eV lower) and further off at other points. Here k is in the reciprocal axes of the conventional cell. Valleys with a barrier of under 15 meV between them count as one. Where two bands cross, the interpolation can make the crossing look like a valley.", "The sums count the calculated bands' states within 1.2 eV of the band edges, with BoltzTraP2's limit on the Fermi function's argument (fd._FD_XMAX) set to 60. For the second set, our script finds the mean squared velocity at each energy in bins of 0.005 meV, on up to eight randomly shifted k-meshes.", "BoltzTraP2 interpolated the bands from 191 k-points that symmetry leaves distinct, and misses further points near the edges by about 1 meV. The crystal's lattice planes lie up to 11.0 Å apart, so each k-point near a band edge was put on a line of 12 across the zone, at right angles to those planes. As a check, the sums were repeated with lines of half as many, and with a Fourier series that is smoother from one line to the next, each time with other random shifts. That changes the given tables of Seebeck coefficients and conductivities by 4% or less, with a coefficient's size taken as at least 86 μV/K and at most 500. Any that it changes by over 5%, or doesn't give, is null, as is an axis's coefficient wherever its conductivity is. So is any mass or power factor that rests on one, or itself changes by over 10%, or whose best doping isn't settled.", "The highest power factor is sought among the dopings of 10¹⁷ to 10²¹ per cm³ that give the coefficient the carriers' own sign, and leave the Fermi level within 0.5 eV of the gap. At 600 and 900 K it is still rising at one of those limits."]}, "run_times": {"this_property": ["r²SCAN single point (24 atoms, 16 k-points): 22 s on 4 vCPUs (AMD EPYC).", "r²SCAN single point (24 atoms, 60 k-points): 15 s on 16 vCPUs (AMD EPYC).", "r²SCAN single point with band energies (24 atoms, 16 k-points, bands at 40 k-points): 17 s on 16 vCPUs (AMD EPYC).", "r²SCAN single point with band energies (24 atoms, 16 k-points, bands at 4 k-points): 17 s on 4 vCPUs (AMD EPYC).", "r²SCAN+SOC single point with band energies, 5 runs (24 atoms, 16 k-points): from 21 s (bands at 4 k-points) to 1.9 min (bands at 62 k-points) on 16 vCPUs (Intel Xeon), summing to 4.4 min.", "Gaussian-process model of a hybrid's correction to the bands, 3 runs: 1 s each on 4 vCPUs (AMD EPYC), summing to 3 s.", "HSE06+SOC single point with band energies, 5 runs (24 atoms, 8 k-points, bands at 6 k-points, light settings): 2.3 to 4.4 min each on 32 vCPUs (Intel Xeon), summing to 17 min.", "r²SCAN+SOC single point with band energies, 2 runs (24 atoms, 16 k-points, bands at 59 k-points): 99 s to 7.0 min each on 16 vCPUs (Intel Xeon).", "BoltzTraP2, band interpolation and Boltzmann transport, 3 runs (24 atoms, 34 bands): from 40 s (191 irreducible k-points) to 48 s (139 irreducible k-points) on 4 vCPUs (Intel Xeon), summing to 2.2 min.", "BoltzTraP2, band interpolation and search for valleys (24 atoms, 34 bands, 79 irreducible k-points): 4 s on 4 vCPUs (Intel Xeon).", "Together these used 13 vCPU-hours."]}}